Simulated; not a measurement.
{"material": "P6/mmm HfB₂(0001) on Fm-3m Ir(111)", "family": "joints between two conductors", "design": {"substrate": "Ir", "film": "HfB2", "fit": 1}, "method": "One abrupt interface between two stoichiometric slabs in vacuum, at 0 K, with the film strained to the substrate. Indices are on the axes of each space group's standard setting. Each crystal was relaxed beforehand in r²SCAN+rVV10 in VASP. The learned potential PET-MAD ranked its faces and endings, and with D3 chose the arrangement, and but for magnetic metals and some other magnets set the film's thinning and inner displacements and each slab's far face, which DFT holds as they are. r²SCAN+rVV10 in our DFT code (PAW, 480 eV, dipole correction) relaxed up to 6 Å on each side of the interface, and the same atoms of each slab alone, for up to three pairs of endings. The values are those of the pair with the highest work of separation less the cost of its two cuts, which is the potential's less what the bare slabs gain in DFT.", "check_against_measurements": {"summary": "The works were compared with published values for 30 pairs. The 6 pairs of solid elements, whose values rest on estimated surface energies, were 0.27 J/m² off (root mean square), but the 24 of a metal on a carbide, nitride or boride, mostly measured as liquid drops and then raised by 28% (the median by which the solid metals' calculated surface energies exceed their liquids' measured surface tensions), were 1.3 J/m² too high on average, and their differences hardly beat predicting none (1.15 against 1.26 J/m²). The work functions of 41 faces, nearly all of elements, were 0.31 eV off, and 0.11 eV too low on average. Works between other compounds, and the distance, are unchecked. About a fifth of the library was added after this comparison: most of its magnets, ordered alloys and semimetals, every crystal of over 24 atoms, and those with Pr, Nd or a noble gas.", "properties": {"work of separation": {"bar": "missed, with an error in a change of 1.18 J/m², against a bar of 0.45 and 1.44 for predicting no change", "least_change_taken_as_resolved": "1.45 J/m²"}, "contact potential": {"bar": "missed, with an error in a change of 0.41 eV, against a bar of 0.30 and 0.82 for predicting no change", "least_change_taken_as_resolved": "0.45 eV"}}}, "warnings": ["Nothing tests how far the two crystals would react in time, or whether this interface could be grown. Other faces, endings or oxygen contents can give very different values."], "substrate": {"formula": "Ir", "space_group": "Fm-3m", "lattice_lengths_A": [3.833, 3.833, 3.833], "face": "(111)", "cells_in_the_ending": 1, "outer_planes_before_relaxing": "Ir, Ir at 2.2 Å", "bare_work_function_eV": 5.63}, "film": {"formula": "HfB2", "space_group": "P6/mmm", "lattice_lengths_A": [3.133, 3.133, 3.475], "face": "(0001)", "cells_in_the_ending": 1, "outer_planes_before_relaxing": "Hf, B₂ at 1.7 Å", "on_the_relaxed_bare_face": "each element's outermost atom lies at a depth of 0.0 Å for Hf and 1.7 Å for B", "note": "The lattice lengths are the unstrained crystal's, and the bare levels the strained film's.", "bare_work_function_eV": 4.82}, "fit": "3 cells of HfB₂(0001) on 4 of Ir(111), with [01-10] along [10-1], in 25.4 Å² and 60 atoms; the film is strained by −0.1% and −0.1% in the plane and +0.3% along its normal", "values": {"work_of_separation_J_per_m2": 6.38, "shortest_distance_across_A": 2.57, "contact_potential_eV": -0.81}, "standard_errors": {}, "definitions": {"work_of_separation_J_per_m2": "The energy to part the interface into two relaxed slabs, with the film still strained.", "shortest_distance_across_A": "The shortest distance between an atom of the substrate and one of the film.", "contact_potential_eV": "The film's work function less the substrate's, on the bare faces that join."}, "search": ["the learned potential PET-MAD, with D3's dispersion, relaxed 32 placings of 2 pairs of endings, and has a work of separation of 6.51 J/m² for this one", "HfB₂ ends, before relaxing and in one cell of its face, in Hf, B₂ at 1.7 Å"], "other_endings": [], "bonding": "shortest distance across 2.57 Å (Hf–Ir, the film's atom first); contacts within 1.17 times their covalent radii and 0.7 Å of both atoms' shortest: Hf–Ir 31.4 per nm² at 2.57–3.06 Å", "structure": {"cell_A": [[5.42, 0.0, 0.0], [-2.71, 4.694, 0.0], [0.0, 0.0, 38.4]], "symbols": "Ir Ir Ir Ir Ir Ir Ir Ir Ir Ir Ir Ir Ir Ir Ir Ir Ir Ir Ir Ir Ir Ir Ir Ir B B Hf B B Hf B B Hf B B Hf B B Hf B B Hf B B Hf B B Hf B B Hf B B Hf B B Hf B B Hf", "substrate_atoms": 24, "positions_from_the_learned_potential_A": [[1.36, 0.78, 6.52], [0.0, 1.56, 8.69], [0.0, 0.0, 10.89], [1.36, 0.78, 13.12], [-0.02, 1.55, 15.32], [-2.65, 4.66, 17.5], [0.0, 3.13, 6.52], [-1.35, 3.91, 8.69], [-1.36, 2.35, 10.89], [0.01, 3.13, 13.12], [-1.31, 3.89, 15.31], [4.04, 2.3, 17.62], [4.07, 0.78, 6.52], [2.71, 1.56, 8.69], [2.71, -0.0, 10.89], [4.06, 0.79, 13.12], [2.68, 1.58, 15.32], [2.74, 0.05, 17.64], [2.71, 3.13, 6.52], [1.36, 3.91, 8.69], [1.36, 2.35, 10.89], [2.71, 3.13, 13.12], [1.36, 3.94, 15.32], [1.26, 2.4, 17.51], [3.84, 1.96, 31.88], [2.94, 3.52, 31.88], [-0.68, 3.53, 30.27], [3.84, 1.96, 28.52], [2.93, 3.53, 28.52], [-0.68, 3.53, 26.8], [3.84, 1.96, 25.06], [2.93, 3.53, 25.06], [-0.68, 3.53, 23.34], [3.84, 1.96, 21.62], [2.93, 3.53, 21.6], [-0.69, 3.53, 19.9], [1.13, 3.53, 31.88], [2.94, 0.4, 31.88], [4.74, 0.4, 30.27], [1.13, 3.53, 28.52], [2.93, 0.4, 28.52], [4.74, 0.4, 26.8], [1.13, 3.53, 25.06], [2.93, 0.4, 25.06], [4.74, 0.4, 23.34], [1.13, 3.52, 21.6], [2.93, 0.39, 21.62], [4.7, 0.42, 19.91], [1.13, 0.4, 31.88], [0.23, 1.96, 31.88], [2.03, 1.96, 30.27], [1.13, 0.4, 28.52], [0.22, 1.96, 28.52], [2.03, 1.96, 26.8], [1.13, 0.4, 25.06], [0.22, 1.96, 25.06], [2.03, 1.97, 23.34], [1.12, 0.4, 21.6], [0.22, 1.96, 21.6], [2.07, 1.94, 19.9]], "relaxed_positions_A": [[1.36, 0.78, 6.52], [0.0, 1.56, 8.69], [0.0, 0.0, 10.89], [1.35, 0.78, 13.11], [-0.02, 1.55, 15.31], [-2.66, 4.67, 17.5], [0.0, 3.13, 6.52], [-1.35, 3.91, 8.69], [-1.36, 2.35, 10.89], [0.0, 3.13, 13.1], [-1.32, 3.89, 15.3], [4.03, 2.31, 17.6], [4.07, 0.78, 6.52], [2.71, 1.56, 8.69], [2.71, 0.0, 10.89], [4.06, 0.79, 13.1], [2.67, 1.59, 15.31], [2.72, 0.05, 17.6], [2.71, 3.13, 6.52], [1.36, 3.91, 8.69], [1.36, 2.35, 10.89], [2.71, 3.14, 13.11], [1.36, 3.94, 15.31], [1.25, 2.41, 17.51], [3.83, 1.97, 31.91], [2.92, 3.53, 31.91], [-0.69, 3.53, 30.31], [3.82, 1.97, 28.56], [2.92, 3.53, 28.56], [-0.69, 3.53, 26.84], [3.82, 1.97, 25.1], [2.92, 3.53, 25.1], [-0.69, 3.53, 23.36], [3.82, 1.97, 21.63], [2.92, 3.53, 21.61], [-0.7, 3.53, 19.9], [1.12, 3.53, 31.91], [2.92, 0.4, 31.91], [4.73, 0.4, 30.31], [1.11, 3.53, 28.56], [2.92, 0.4, 28.56], [4.73, 0.4, 26.84], [1.11, 3.53, 25.1], [2.92, 0.4, 25.1], [4.73, 0.4, 23.36], [1.11, 3.53, 21.61], [2.92, 0.4, 21.63], [4.68, 0.43, 19.91], [1.12, 0.4, 31.91], [0.21, 1.96, 31.91], [2.02, 1.97, 30.31], [1.11, 0.4, 28.56], [0.21, 1.97, 28.56], [2.02, 1.97, 26.84], [1.11, 0.4, 25.1], [0.21, 1.97, 25.1], [2.01, 1.97, 23.36], [1.11, 0.4, 21.61], [0.21, 1.97, 21.61], [2.06, 1.94, 19.9]], "largest_force_eV_per_A": 0.019}, "run_times": ["structure search with the learned potential PET-MAD and D3 (60 atoms): 71 s on 16 vCPUs (Intel Xeon).", "r²SCAN+rVV10 relaxation of a slab in our DFT code, 3 runs (24 to 60 atoms): 20 to 146 s each on 16 vCPUs (AMD EPYC, Intel Xeon).", "r²SCAN+rVV10 single point of a slab in our DFT code, 3 runs (24 to 60 atoms): 72 to 214 s each on 16 vCPUs (AMD EPYC, Intel Xeon)."]}